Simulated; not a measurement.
{"formula": "Zr3RuAl3Si2", "space_group": "P-62m", "property": "plasma frequency and Fermi velocity", "method": {"name": "r²SCAN", "program": "The DFT code and BoltzTraP2 26.3.1", "known_error": "In our tests on 28 metals, its plasma frequencies missed the measured ones by 13% in the median and were mostly too high, most of all in the magnets Fe and FeSn, at 1.7 and 2.6 times the measured."}, "notes": ["BoltzTraP2 interpolated the bands from 288 irreducible k-points. The sums over the Fermi surface are at 300 K, without spin–orbit coupling. The plasma frequency is Drude's, unscreened. All electrons are taken to have one mean free path λ, which isn't calculated. Correlations that make electrons heavier are left out.", "These are the figures of the magnetic order that is given, and can change much with that order."], "caution": "The crystal's structure or ground state is in some doubt; see the notes after the results.", "structure": {"cell": {"a": 6.603, "c": 4.032}, "sites": [["Zr", "3f", 0.4216, 0, 0], ["Ru", "1a", 0, 0, 0], ["Al", "3g", 0.7618, 0, 0.5], ["Si", "2d", "1/3", "2/3", 0.5]], "relaxed_in": "r²SCAN", "starting_structure": "a calculated one from the Alexandria database"}, "values": {"plasma_frequency_eV": 2.85, "rms_fermi_velocity_1e5_m_per_s": 3.19, "resistivity_times_mean_free_path_1e-16_ohm_m2": 22.8, "lowest_plasma_frequency_eV": 2.76, "highest_plasma_frequency_eV": 3.02, "resistivity_times_mean_free_path_along_best_axis_1e-16_ohm_m2": 16.0, "resistivity_times_mean_free_path_along_worst_axis_1e-16_ohm_m2": 29.0, "spin_polarisation_of_current_percent": -6}, "ground_state": {"method": "r²SCAN", "program": "dft", "energy_above_hull_meV_per_atom": 66, "magnetic_order": "ferromagnetic", "kind_of_order_is_decided_in_this_method": false}, "notes_on_the_results": {"notes": ["The plasma frequency is 2.76 eV in the ab plane and 3.02 along c, with a root mean square of 2.85.", "The resistivity times λ is 29.0 × 10⁻¹⁶ Ω m² in the ab plane and 16.0 along c, with a harmonic mean of 22.8.", "The mean plasma frequency is 1.95 eV for the majority spin and 2.08 eV for the minority spin, which add in squares. In these sums the two spins have 0.26 and 0.26 states per eV and atom, with root-mean-square velocities of 3.10 and 3.28 × 10⁵ m/s. With one relaxation time, the current's spin polarisation is 6%, in favour of the minority spin.", "The remaining notes are on the crystal's structure and ground state.", "The magnetic order is undecided, since the lowest states are too close to rank with confidence. DFT often gives a metal weak moments that the real one lacks, so this one's may not be real."]}, "run_times": {"this_property": ["r²SCAN single point with band energies, 5 runs (9 atoms, 768 k-points, spin-polarised): from 15 s (bands at 56 k-points) to 30 s (bands at 320 k-points) on 16 vCPUs (AMD EPYC), summing to 1.8 min.", "BoltzTraP2, band interpolation and Boltzmann transport, 3 runs (9 atoms): from 6 s (12 bands, 56 irreducible k-points) to 7 s (10 bands, 288 irreducible k-points) on 4 vCPUs (Intel Xeon), summing to 19 s.", "Together these used 30 vCPU-minutes."]}}